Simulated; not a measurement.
{"formula": "C10H10CdCl4N2", "space_group": "C2/c", "property": "refractive index and optical absorption", "method": {"name": "r²SCAN+rVV10 by independent particles, moved to HSE06's gap, without excitons, local fields, phonons or spin–orbit coupling", "program": "dft", "known_error": "In our tests on 54 crystals with direct gaps over 1.2 eV, it missed the refractive index measured below the gap by 3% on average, while Abbe numbers were about a quarter too high, and absorption near the edge was often only half the measured."}, "notes": ["Local fields would lower the index and the absorption most for light polarised perpendicular to its chains.", "The onsets share the error of HSE06's gap. In our tests on 150 semiconductors to which it gave 1 to 4 eV, HSE06 missed the measured gap by 0.3 eV on average, and was up to about 1 eV too narrow in ionic ones.", "Coordinates of k are in the reciprocal axes of the conventional cell.", "The remaining notes are on the crystal's structure and ground state.", "The gap in r²SCAN+rVV10 is typically 20 to 30% too narrow, by our tests."], "values": {"refractive_index_at_long_wavelengths": 1.87, "electronic_permittivity": 3.5, "refractive_index_at_589_nm": 1.94, "refractive_index_at_589_nm_by_polarisation": {"at 22° from c": 1.72, "along b": 2.0, "at 46° from a": 2.08}, "birefringence_at_long_wavelengths": 0.319, "birefringence_at_589_nm": 0.364, "abbe_number": 14, "onset_of_direct_absorption_at_1_per_μm_eV": 2.99, "onset_above_band_gap_eV": 0.06, "onset_of_direct_absorption_at_10_per_μm_eV": 3.23, "direct_absorption_at_589_nm_per_μm": 0, "efficiency_of_an_ideal_solar_cell_0.5_μm_thick_by_direct_absorption_percent": 4.5}, "structure": {"cell": {"a": 15.44, "b": 12.705, "c": 6.924, "beta": 114.17}, "sites": [["N", "8f", 0.2287, 0.0864, 0.1436], ["H", "8f", 0.0485, 0.2494, 0.9065], ["H", "8f", 0.0755, 0.0857, 0.3244], ["H", "8f", 0.2131, 0.2446, 0.1868], ["H", "8f", 0.2031, 0.411, 0.74], ["H", "8f", 0.2399, 0.0732, 0.6016], ["Cd", "4e", 0, 0.4162, 0.25], ["C", "8f", 0.0481, 0.0825, 0.8351], ["C", "8f", 0.0875, 0.1762, 0.94], ["C", "8f", 0.1021, 0.0098, 0.3954], ["C", "8f", 0.1785, 0.1759, 0.0959], ["C", "8f", 0.1933, 0.0056, 0.5496], ["Cl", "8f", 0.1053, 0.4389, 0.0258], ["Cl", "8f", 0.1153, 0.2768, 0.4924]], "relaxed_in": "r²SCAN+rVV10", "starting_structure": "a measured one from the Crystallography Open Database"}, "ground_state": {"method": "r²SCAN+rVV10", "program": "dft", "energy_above_hull_meV_per_atom": 182, "magnetic_order": "none"}, "notes_on_the_results": {"notes": ["Every transition is moved up by 0.82 eV, which makes the least direct gap 2.97 eV, as in HSE06. The band gap in HSE06 is 2.94 eV, and without phonons nothing is absorbed between the two.", "The transition across r²SCAN+rVV10's least direct gap, at the zone-boundary point k = (0.5, 0.5, 0), is forbidden or nearly so: its Kane energy 2|p|²/m is under 0.01 eV. The first transition at that point whose mean Kane energy is 1 eV or more lies 1.86 eV higher.", "Some polarisation reaches 1 per μm at 2.97 eV, and at 3.07 eV all of them do, a spread of 0.10 eV. The first polarisation lies along b and the last at 37° from a, 90° apart.", "Up to 10 eV, the mean ε₂, smoothed by 0.1 eV, has peaks of 1.0 at 3.3 eV, 4.8 at 4.9 eV, 3.4 at 6.5 eV and 3.5 at 8.4 eV.", "Sunlight (AM1.5G) offers 2.2 mA/cm² above the band gap of 2.94 eV, of which a film 500 nm thick on a mirror, with no reflection at its front, absorbs 1.9. With only the radiative loss of a perfect absorber with that gap, a film's efficiency would be 4.5%."]}, "run_times": {"this_property": ["HSE06 single point with band energies (54 atoms, 18 k-points, bands at 6 k-points): 50 s on 32 vCPUs (AMD EPYC).", "r²SCAN+rVV10 single point with independent-particle optics, 2 runs (54 atoms, 32 k-points): 29 s (1 k-point for the optics, 73 empty bands) and 9.3 min (142 empty bands, k·p interpolation between the k-points) on 16 vCPUs (AMD EPYC).", "Together these used 3.0 vCPU-hours."]}}